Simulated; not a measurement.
{"formula": "YMnRhSi2", "space_group": "I-4m2", "property": "magnetic ground state among collinear orders", "method": {"name": "r²SCAN", "program": "dft", "known_error": "On metals of V to Ni other than oxides and halides in our tests, it told rightly whether a magnet has a net moment or is an antiferromagnet in 82 of 96, made strong magnets' net moments 14% too large on average, and gave moments to 13 of 22 that have no magnetic order. Its competing phases and elements may have used any of our builds. Put on one zero, their energies agreed within 0.13 meV per atom in nine of ten, but about one magnetic run in fifty ended in another state."}, "notes": ["The moments are spins alone, and a site's is that within a sphere whose radius is about 0.4 of its atom's shortest bond.", "Plain r²SCAN's moments in the antiferromagnetic metals that we tested were about right where the measured ones are large, but 1 to 2 μB too high where those are about 2 μB or less. Plain r²SCAN also gives moments, small or large, to many metals that have no magnetic order."], "caution": "Some of these results are doubtful; see the notes after them.", "structure": {"cell": {"a": 3.975, "c": 10.369}, "sites": [["Y", "2a", 0, 0, 0], ["Mn", "2c", 0, 0.5, 0.25], ["Rh", "2d", 0, 0.5, 0.75], ["Si", "4e", 0, 0, 0.3845]], "relaxed_in": "r²SCAN", "starting_structure": "a calculated one, made by putting other elements into a structure from the Materials Project or the Crystallography Open Database and relaxing it with the learned potential PET-OMat"}, "values": {"magnetic_order": "antiferromagnetic", "kind_of_order_is_decided_in_this_method": true, "net_moment_μB_per_formula_unit": 0.0, "site_moments_μB": {"Mn": [3.29, -3.29], "Si": [0.05, -0.05, 0.0]}, "list_of_orders": [{"order": "the ground state's order (spins opposed in half of the Mn–Mn pairs at 3.99 Å and half at 5.87 Å)", "energy_meV_per_magnetic_atom": -75}, {"order": "parallel spins", "energy_meV_per_magnetic_atom": 0}, {"order": "spins opposed in none of the Mn–Mn pairs at 3.99 Å and all at 5.87 Å", "energy_meV_per_magnetic_atom": 78}, {"order": "spins opposed in all of the Mn–Mn pairs at 3.99 Å and half at 5.87 Å", "energy_meV_per_magnetic_atom": 94}]}, "ground_state": {"method": "r²SCAN", "program": "dft", "energy_above_hull_meV_per_atom": 0}, "notes_on_the_results": {"notes": ["By their coarse meshes of k-points, the list's energies can be several meV off.", "Spins are opposed in half of the Mn–Mn pairs at 3.97 Å and in all at 5.62 Å. The spins form alternating (101) layers, 3.7 Å apart.", "This is the lowest state found from four collinear starts. The list's distances and energies, per Mn, are from rougher runs with fewer k-points, on the structure relaxed from parallel spins. With the two compared states relaxed and with the full k-points, this state lies 78 meV per Mn below parallel spins.", "In its magnetic order, a distortion shifts atoms by up to 0.01 Å, which is averaged out in the structure that is given."]}}